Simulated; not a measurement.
{"formula": "Sc3WFe8", "space_group": "R3m", "property": "orbital make-up of the electronic states", "method": {"name": "r²SCAN, with Löwdin's projections of the states", "program": "our DFT code", "known_error": "In our tests on 61 crystals, our DFT code and VASP agreed within 0.05 eV on a centre and 1 point on a share nine times in ten, but another choice of orbitals often changes a share by 10 to 60% of itself, and typically moves a centre by 0.1 eV, or by 0.3 for an early metal's d and 0.7 for a metal's p."}, "notes": ["Our DFT code projects the states on free atoms' orbitals, made orthogonal by Löwdin's method, and our own script averages over energy, so counts and shares are approximate.", "A shell's centre is the mean energy of the middle 80% of its filled states, over all its element's atoms, and its marks are the means around their 10% and 90% points. Its count includes its share of the bonds, so a formally empty shell has one too.", "Energies are from the Fermi level, and states are counted down to −12 eV, or −17 for Sc 3d and W 5d. A shell may have gaps between its marks, so its centre is a mean and needn't be a level. Weight in a distant band can pull a mark far out, and the centre too.", "Densities of states are of both spins, and are converged to about 5%, except beside narrow peaks and in dips. Those at the Fermi level are averaged over about 0.1 eV, so beside a steep edge they take in its tail.", "The rest of the states lies in shells that aren't named, such as most elements' outer s, or in no orbital, as between the atoms. Most metals' empty p shells aren't projected on, so their neighbours' counts and shares take in part of that weight.", "The d shell of Sc is wide enough to take in part of the neighbours' states, so its weight in the filled states and at the Fermi level can be too high.", "These states are calculated without spin–orbit coupling, which would split W 5d.", "The remaining notes are on the crystal's structure and ground state.", "r²SCAN puts the magnetic metals Cr, Fe and Co too low in energy beside many of their compounds, so one that has been made can seem unstable, most of all where that element is among its competing phases.", "The magnetic orders were compared without spin–orbit coupling, which is strong on W, and can change which is lowest.", "r²SCAN can give a metal moments that are too large, or that the real one lacks, and can choose the wrong order."], "values": {"filled_shells": {"Sc 3d": {"electrons_per_atom": 2.0, "centre_eV": -1.89, "lower_mark_eV": -4.2, "upper_mark_eV": -0.6}, "W 5d": {"electrons_per_atom": 5.0, "centre_eV": -2.55, "lower_mark_eV": -4.4, "upper_mark_eV": -0.7}, "Fe 3d": {"electrons_per_atom": 6.8, "centre_eV": -2.44, "lower_mark_eV": -4.2, "upper_mark_eV": -0.9}}, "states_at_the_fermi_level_per_eV_per_atom": 0.55, "mean_states_per_eV_per_atom_in_ranges_from_the_fermi_level": {"−1.5 to 0 eV": 1.22, "−0.3 to 0 eV": 0.37, "0 to 0.3 eV": 0.63, "0 to 1.5 eV": 0.87}, "shares_at_the_fermi_level_percent": {"Fe 3d": 52, "W 5d": 18, "Sc 3d": 12, "the rest": 18}, "states_at_the_fermi_level_per_eV_per_atom_of_its_element": {"Sc 3d": 0.27, "W 5d": 1.15, "Fe 3d": 0.42}}, "structure": {"cell": {"a": 4.922, "c": 24.1}, "sites": [["Sc", "3a", 0, 0, 0], ["Sc", "3a", 0, 0, 0.1255], ["Sc", "3a", 0, 0, 0.5012], ["W", "3a", 0, 0, 0.6252], ["Fe", "3a", 0, 0, 0.3126], ["Fe", "3a", 0, 0, 0.8129], ["Fe", "9b", 0.1657, 0.8343, 0.898], ["Fe", "9b", 0.1674, 0.8326, 0.3942]], "relaxed_in": "r²SCAN", "starting_structure": "a calculated one from the Alexandria database"}, "ground_state": {"method": "r²SCAN", "program": "our DFT code", "energy_above_hull_meV_per_atom": 61, "magnetic_order": "ferrimagnetic"}, "notes_on_the_results": {"notes": ["Within 1.5 eV of the Fermi level the density of states, per eV and atom and averaged over about 0.1 eV, is highest (2.05) at −0.85 eV. Within 1.5 eV of the Fermi level it is lowest (0.26) at −0.25 eV."]}, "run_times": {"this_property": ["Our DFT code, r²SCAN single point with density of states (12 atoms, 9×9×9 k-mesh, 16×16×16 k-mesh for the density of states, spin-polarised): 3.0 min on 16 vCPUs (AMD EPYC)."]}}